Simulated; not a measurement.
{"property": "XPS core-level shifts at a defect", "host": "monoclinic ZrO₂", "formula": "ZrO2", "space_group": "P2_1/c", "defect": "F on a site of O next to an interstitial F", "symbol": "F_O–F_i(0)", "charge": 0, "series": ["Core-level shifts of F in monoclinic ZrO₂", "Core-level shifts of the host's atoms around a guest on a site of O next to an interstitial F in monoclinic ZrO₂"], "method": "Every value is calculated by DFT, and not measured, in the plane-wave PAW program VASP 6.6.1. The cell has 144 sites, on a lattice from r²SCAN in our DFT code, with one mean-value k-point, a cutoff of 410 eV and the PAW files F, O and Zr_sv. The start is the lowest state of this charge in an earlier search of many sites, shapes and spins, in r²SCAN and HSE06. Its relaxation is in the meta-GGA r²SCAN, as a closed shell. That state's bonds, charges and core levels are used to choose at most three atoms, within 5.5 Å of the defect. On that structure, r²SCAN, the screened hybrid HSE06 and the GGA PBEsol give each one's binding energy as the difference of two total energies (ΔSCF), without and with a whole core hole. Its electron leaves the cell, the valence electrons relax, and the atoms and the other core electrons are held. The hole has no spin, and there is no spin–orbit coupling. Such an energy holds a constant of the PAW file, so only its shift is given, from a reference in the same supercell. Our own code aligns each cell with the perfect one by its far atoms' core levels, and takes out the potential of a charged defect's images, as Kumagai and Oba's point charges (Phys. Rev. B 89, 195205) in the crystal's calculated static permittivity. Bader charges are from critic2, with the smooth valence density summed in the whole density's basins, so they can differ from all-electron ones. The warm-ups start from neutral atoms' density, which in a charged cell draws a harmless warning from VASP's mixer (BRMIX).", "definitions": "A positive shift is to a higher binding energy. It's that between two peaks of one sample, with one Fermi level, in the limit of few defects. A defect that moves the Fermi level also moves all the peaks together, which isn't counted. A charged defect's own potential is counted, with no screening by free carriers or by a nearby defect of the other sign. The initial-state part is from the Kohn–Sham core level in the ground state, and the screening part is the rest, which is negative where the electrons screen the hole better than at the reference. The final state is the one that an SCF with a closed shell reached, and there are no satellites, widths or intensities. Few atoms lie beside a dilute defect, so a shift doesn't show that its peak could be seen. A small v is a vacancy.", "lab_check": "This method missed its lab check, whose mark was a mean miss of 25%. On 36 shifts of a host's atom with one or two known bonds changed, r²SCAN's mean miss was 0.63 eV, or 56% of the measured shifts' mean size (59% in HSE06 and 52% in PBEsol). Of the 34 that were measured at 0.3 eV or more, it gave 33 the right sign and 1 almost no shift, but it gave the smaller shift of Si–H in silicon the wrong sign. All are lines of O, C, Si, Ge or As, so no metal's line was checked, and none was measured at a lone defect in a bulk crystal. They are of the same bond at a surface, at an interface or in a film, where its strain, screening and charge differ. Our shift was too large in 13 of the 14 where our defect was charged (mostly O–H), and too small in 15 of the 22 where it was neutral. On 6 shifts between two forms of a guest, mostly in heavily doped or implanted samples, r²SCAN's mean miss was 2.55 eV (89%), with every sign right. Most of that miss is from two shifts in SiO₂ between forms of opposite charge, which it made about 2.5 times too large.", "known_error": "In our tests in r²SCAN, a cell about twice as large moved 35 shifts at 16 charged defects by a mean 0.02 eV (1.5% of their mean size) and at most 0.08, and 12 shifts at 6 neutral ones by a mean 0.04 eV (6%) and at most 0.15, at a deep defect in silicon. A cutoff of 600 eV with harder PAW files for the light elements moved 20 shifts by a mean 0.01 eV (0.7%). Like atoms' core levels in the perfect cells differ by up to 0.04 eV, and mostly by under 0.01, so a shift of under 0.1 eV means little. Searching 61 defects again, with three times the random moves, found a lower state at 7 of their 183 stable charges (4%).", "lines": [{"line": "F 1s", "atom": "F1", "which": "the defect's own F", "neighbours_in_r²SCAN": "1 F at 2.24 Å, 3 Zr at 2.27 to 2.44 Å and 7 O at 2.39 to 2.87 Å", "Bader_charge_in_r²SCAN_e": -0.81, "against": "the line of F_O(+1) in the same crystal", "shift_eV": {"r²SCAN": -1.62, "HSE06": -1.68, "PBEsol": -1.55}, "agreement_between_methods": "The three methods agree on the sign. They span 0.13 eV, or 8% of their mean size.", "parts_in_r²SCAN_eV": {"initial_state": -1.44, "screening": -0.18}, "alignment_and_images_included_in_r²SCAN_eV": -0.11, "reference_sites_in_r²SCAN": [{"neighbours": "3 Zr at 2.17 to 2.30 Å and 6 O at 2.50 to 2.80 Å", "Bader_charge_e": -0.8}]}, {"line": "F 1s", "atom": "F2", "which": "the defect's own F", "neighbours_in_r²SCAN": "3 Zr at 2.20 to 2.35 Å, 1 F at 2.24 Å and 5 O at 2.39 to 2.63 Å", "Bader_charge_in_r²SCAN_e": -0.8, "against": "the line of F_O(+1) in the same crystal", "shift_eV": {"r²SCAN": -1.03, "HSE06": -1.06, "PBEsol": -0.98}, "agreement_between_methods": "The three methods agree on the sign. They span 0.08 eV, or 8% of their mean size.", "parts_in_r²SCAN_eV": {"initial_state": -0.93, "screening": -0.1}, "alignment_and_images_included_in_r²SCAN_eV": -0.11, "reference_sites_in_r²SCAN": [{"neighbours": "3 Zr at 2.17 to 2.30 Å and 6 O at 2.50 to 2.80 Å", "Bader_charge_e": -0.8}]}, {"line": "Zr 3d", "atom": "Zr4", "which": "the Zr whose bonds the defect changes most, or one of several such, which is on or near a site of its own, 2.3 Å from the nearest part of the defect", "neighbours_in_r²SCAN": "6 O at 2.05 to 2.33 Å and 2 F at 2.31 to 2.44 Å", "Bader_charge_in_r²SCAN_e": 2.69, "against": "the line of Zr in the perfect crystal", "shift_eV": {"r²SCAN": 0.53, "HSE06": 0.56, "PBEsol": 0.49}, "agreement_between_methods": "The three methods agree on the sign. They span 0.07 eV, or 13% of their mean size.", "parts_in_r²SCAN_eV": {"initial_state": 0.55, "screening": -0.02}, "alignment_and_images_included_in_r²SCAN_eV": 0.05, "reference_sites_in_r²SCAN": [{"neighbours": "7 O at 2.05 to 2.27 Å", "Bader_charge_e": 2.66}]}], "structure_in_r²SCAN": {"shape": "One F lies between the sites, with 1 F at 2.24 Å, 3 Zr at 2.27 to 2.44 Å and 7 O at 2.39 to 2.87 Å. One F lies 0.86 Å from a 3-fold site of O, with 3 Zr at 2.20 to 2.35 Å, 1 F at 2.24 Å and 5 O at 2.39 to 2.63 Å. Those two atoms are 2.24 Å apart. The site of O that holds F is of kind 2 of 2, which has 3 Zr at 2.05 to 2.16 Å in the perfect crystal.", "largest_force_eV_per_Å": 0.03, "triplet_above_the_closed_shell_at_this_structure_and_k_point_eV": 4.26, "nearest_and_most_shifted_atoms": {"columns": "atom, x, y and z (Å from the defect's middle), Bader charge (e), and initial-state shift (eV; F 1s, O 1s and Zr 3d) from its own site in the perfect crystal, or for one of the defect's own atoms from its reference", "rows": ["F1 0.457 0.608 -0.819 -0.81 -1.44", "F2 -0.457 -0.608 0.819 -0.80 -0.93", "Zr3 1.108 -1.529 -0.431 +2.69 +0.40", "Zr4 -1.770 1.123 0.044 +2.69 +0.55", "Zr5 1.489 0.665 -2.901 +2.68 +0.10", "Zr6 0.712 0.670 2.401 +2.66 +0.18", "O7 -0.559 -0.726 3.200 -1.28 -0.07", "O8 0.488 -1.106 -2.480 -1.28 -0.15", "O9 -0.725 2.778 -0.569 -1.28 -0.05", "O10 2.263 2.196 -1.566 -1.34 -0.09", "O11 -2.940 -0.441 1.322 -1.34 -0.08", "O12 -0.579 -2.656 -0.711 -1.28 +0.01", "O13 2.750 -0.414 -1.330 -1.35 -0.11", "O14 2.123 -0.424 1.278 -1.36 +0.19", "O15 -0.973 1.733 1.910 -1.30 +0.18", "O16 -0.216 1.762 -3.228 -1.30 +0.05", "O17 1.359 2.143 3.722 -1.35 +0.17", "Zr18 -2.203 3.257 2.691 +2.67 +0.17"]}, "references": {"F_O(+1)": "One F lies on a 3-fold site of O, with 3 Zr at 2.17 to 2.30 Å and 6 O at 2.50 to 2.80 Å. The site of O that holds F is of kind 2 of 2, which has 3 Zr at 2.05 to 2.16 Å in the perfect crystal."}, "primitive_cell_Å": ["5.1534 0.0000 -0.0098", "0.0000 5.2249 0.0000", "-0.8617 0.0000 5.2606"], "supercell_matrix": [[-1, -2, -1], [1, -2, 1], [-2, 1, 1]], "nearest_image_Å": 12.5}, "run_times": ["r²SCAN relaxation in VASP, with core levels and a triplet's single point, 2 runs (144 to 145 atoms): 848 to 1,912 s each on 16 vCPUs (AMD EPYC).", "r²SCAN relaxation of the perfect cell in VASP, with core levels and Bader charges (144 atoms): 405 s on 16 vCPUs (AMD EPYC).", "r²SCAN single point in VASP, and its Bader charges in critic2, 3 runs (144 to 145 atoms): 176 to 312 s each on 16 vCPUs (AMD EPYC, Intel Xeon).", "r²SCAN single points without a core hole and with each, in VASP, from a semilocal warm-up, 4 runs (144 to 145 atoms): 260 to 1,294 s each on 16 vCPUs (AMD EPYC, Intel Xeon).", "HSE06 single point without a core hole, in VASP, from a semilocal warm-up, 3 runs (144 to 145 atoms): 917 to 1,397 s each on 16 vCPUs (AMD EPYC).", "HSE06 single point with a core hole, in VASP, from a semilocal warm-up, 7 runs (144 to 145 atoms): 846 to 1,538 s each on 16 vCPUs (AMD EPYC).", "PBEsol single points without a core hole and with each, in VASP, from a semilocal warm-up, 4 runs (144 to 145 atoms): 239 to 695 s each on 16 vCPUs (AMD EPYC).", "PBEsol single point without a core hole, in VASP, from a semilocal warm-up (144 atoms): 140 s on 16 vCPUs (AMD EPYC)."]}